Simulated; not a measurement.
{"fragment": "SiBrI2", "formula": "SiBrI2", "face": "hexagonal MoSi₂(10-11)", "about": "Part of a network of reactions for the thermal atomic layer deposition of MoSi2 on itself. The slab was cut from the crystal at rev-vdW-DF2's lattice (a = 4.612, c = 6.600 Å), and is 6.8 Å thick, with its lowest 45% of atoms held and Si outermost. In rev-vdW-DF2 it had the lowest surface energy, by only 0.7%, of 24 endings of 6 low-index faces that aren't polar, each in its smallest cell, at chemical potentials midway between those of the film's equilibria with its two neighbouring solids. In rev-vdW-DF2's tests of this slab with Cl, CO and an adatom, a finer k-mesh than the energies' moved an energy of adsorption by up to 0.02 eV (1.5%), a wider cell (where the site was the same) by 0.02 eV (1.3%), and more held layers by 0.03 eV (2.0%), where the percentages are of those energies' mean size. The solid MoSi2 of a cycle's reactions is the usual form, against which this one's static energy is +0.028 eV an atom in rev-vdW-DF2. The film is taken to be this form of the crystal, though it may grow in another, or be amorphous.", "method": "Plane-wave PAW DFT. rev-vdW-DF2 made the structures and vibrations, from starts that learned potentials proposed, and r²SCAN+rVV10, optB88-vdW and RPBE are single points on those structures. optB88-vdW is close kin to rev-vdW-DF2, so their agreement shows little, and RPBE has no dispersion, so it binds large fragments too weakly. A star marks what is adsorbed. Each fragment is alone in its cell on a clean face, where a film that grows is crowded and rough. Energies are electronic, with no zero-point energy unless they say so. The slab is Mo18Si42, with its lowest 27 atoms held, in a cell of 1.07 nm² by 22.5 Å, with a dipole correction. Its k-mesh is 2×2 shifted for structures and 3×3 for energies, which are extrapolated from a Gaussian smearing of 0.2 eV. Each energy had a search for lower electronic states. rev-vdW-DF2's also tested for a magnet, and the other methods have spin only where it found one. Free molecules and solids were relaxed in rev-vdW-DF2 too, in cells and meshes of their own, and each method has one cutoff for them and the slab. Atoms count as bonded within 1.22 times the sum of their covalent radii plus 0.1 Å, and hollows of different stacking aren't told apart. Wavenumbers are with the slab held still, so by the reduced mass the stretch of a bond to one of its atoms is too low, by up to about half where that atom is much the lighter.", "search": "The learned potential PET-MAD relaxed 112 starts, which were made by docking it at random sites. It then tried 64 changes to the lowest. Another learned potential relaxed 144 more starts. DFT relaxed 5 of the proposed structures.", "known_errors": ["Against 9 binding energies of H, O and small molecules on Ru, Rh and Ir, derived from measurements, the mean absolute error was 0.33 eV (29% of the mean size) in rev-vdW-DF2, 0.49 (43%) in r²SCAN+rVV10, 0.33 (29%) in optB88-vdW and 0.29 (25%) in RPBE. In rev-vdW-DF2, all of them were too strong. RPBE's error is mostly that of NH₃ and two alkanes, which it binds too weakly or not at all. In rev-vdW-DF2, 7 differences between them of over 0.2 eV (0.61 on average) were 25% off, and 100% had the right sign. So rev-vdW-DF2 missed our pass mark (0.2 eV and 25%, with differences under 50% off and 85% right in sign). Trends between faces are barely tested. No measured case had a halogen, a precursor or a large ligand, or was on Mo or a compound.", "A random 75 early fragments were searched again, about three times as hard and from another seed. In rev-vdW-DF2 that found a state over 0.1 eV lower (3% of a mean formation energy) in 6 of them, by at most 0.8 eV. The larger ones among them had had about 50 to 65 starts on PET-MAD, where later ones have 112."], "first_starts_that_became_something_else_on_PET-MAD": {"SiBrI* + I*": 24, "SiI2* + Br*": 14, "SiI* + Br* + I*": 5, "SiBr* + 2 I*": 3}, "formation_energy_eV": {"reaction": "HBr(g) + SiH4(g) + 2 HI(g) → SiBrI2* + 3.5 H2(g)", "rev-vdW-DF2": -3.4, "r²SCAN+rVV10": -3.54, "optB88-vdW": -3.48, "RPBE": -1.89, "range": "1.65 eV, 54% of their mean size (0.14 eV without RPBE)", "signs": "agree"}, "in_rev-vdW-DF2": {"bonded": "Si to 1 Si; I to 1 Mo and 1 Si", "bonds_to_the_slab_Å": {"Si2–Si(s)": [2.37], "I3–Si(s)": [2.88], "I3–Mo(s)": [2.91]}, "own_bonds_Å": {"Br1–Si2": 2.25, "Si2–I3": 2.69, "Si2–I4": 2.48}, "bader_charge_e": -0.31, "bader_charges_e": {"Br1": -0.62, "Si2": 1.02, "I3": -0.29, "I4": -0.41}, "work_function_eV": {"clean": 5.07, "with_it": 4.79}, "d_band_centre_of_the_bonded_atoms_when_clean_eV": -0.1, "largest_move_of_a_slab_atom_Å": 1.08, "wavenumbers_cm-1": "24 28 40 59 71 79 85 90 125 250 360 406", "poses_and_their_eV_above_it_on_the_structures_mesh": [["Si to 1 Si; I to 1 Mo and 1 Si", 0.0], ["Si to 1 Si; I to 1 Mo and 1 Si", 0.25], ["Si to 1 Si", 0.31]], "structure_Å": "Br1 0.00 0.00 2.84; Si2 -1.92 0.29 1.70; I3 -2.09 2.97 1.53; I4 -3.75 -0.33 3.25; Si(s) -2.20 -0.37 -0.56; Mo(s) -1.42 3.79 -1.18; Si(s) -4.55 2.16 0.26"}, "notes_on_the_results": {"doubts": ["It moves an atom of the slab by 1.08 Å, so it doesn't simply lie on the face as that was cut."]}, "run_times": ["a search for a fragment's poses with the learned potential PET-MAD (64 atoms): 343 s on 16 vCPUs (AMD EPYC).", "relaxations with a learned potential, and not DFT (64 atoms): 17 s on one shared H100.", "rev-vdW-DF2 relaxation of a slab, 6 runs (60 to 64 atoms): 35 to 144 s each on 16 vCPUs (AMD EPYC, Intel Xeon).", "rev-vdW-DF2 single point on a slab, with a search for lower electronic states, 3 runs (60 to 64 atoms): 17 to 202 s each on 16 vCPUs (AMD EPYC).", "r²SCAN+rVV10 single point on a slab, with a search for lower electronic states, 2 runs (60 to 64 atoms): 61 to 65 s each on 16 vCPUs (AMD EPYC).", "optB88-vdW single point on a slab, with a search for lower electronic states, 2 runs (60 to 64 atoms): 21 to 101 s each on 16 vCPUs (AMD EPYC, Intel Xeon).", "RPBE single point on a slab, with a search for lower electronic states, 2 runs (60 to 64 atoms): 34 s each on 16 vCPUs (Intel Xeon).", "rev-vdW-DF2 force constants of an adsorbate by finite differences in the DFT code (64 atoms): 489 s on 16 vCPUs (Intel Xeon)."]}